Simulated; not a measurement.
{"what": "Modifying a surface, as before an etch: added F, on bare Ag(111)", "coverage": "24 F atoms in the cell, which is 27.8 per nm², or 2 for each (1×1) cell of the unreconstructed face", "series": "The coverage changes, through 1, 3, 4, 6, 9, 12, 18 and 24 in the cell.", "method": "Plane-wave PAW DFT in our DFT code, with a smooth cutoff centred on 570 eV, a shifted 4×4 mesh, a dipole correction, and Gaussian smearing of 0.2 eV, extrapolated to zero. Slabs and gases were relaxed in r²SCAN+rVV10. RPBE and rev-vdW-DF2 are single points on the r²SCAN+rVV10 structures and lattice, and of those only rev-vdW-DF2 has dispersion. The cell keeps the untreated lattice, so a modified layer can be strained. Energies have no zero-point, thermal or spin–orbit terms, and none is a barrier. Each slab's energy had a search for lower electronic states, spin-polarised ones included. Each gas is the lowest of a few shapes, in each functional's own lowest spin, which needn't be the measured ground state.", "starting_surface": "Ag₆₀, over 86.3 Å². The slab was cut from the bulk crystal, with 5 atomic layers. The lowest 2 are held at the bulk's places.", "search": "Basin hopping with short anneals, on the learned potentials PET-MAD-XS and PET-MAD-S (1.6), which have no spin, tried 23,053 structures, with the added atoms on the surface, in its bonds and beneath it. From the lowest, 400 more were tried on another learned potential. The lowest structures on like materials and with other added elements were also tried here, first on a learned potential. The surface's own atoms could move, but none was added or lost. A structure didn't count if a molecule had come off, if two like added atoms had bonded, if one lay among the held atoms, or if it stood over 6 Å above the starting top. DFT calculated 20 of them and relaxed 5, with PET-MAD-S choosing the optimiser's steps. DFT ranked them without spin, apart from the few that had a search for lower states. The lowest in this cell needn't be the real surface's form, nor one that it can reach.", "known_errors": "This kind's check against measurements passed for structures, and missed for energies and levels. In r²SCAN+rVV10, 25 bond lengths of adatoms on metals, Si and Ge were off by a mean 1.3% (0.03 Å), and the commonest site was right in all 30 layers, though for I on Ni(100) the lowest structure was a rebuilt one, and not the measured overlayer. It overbound H, O, Cl and I on metals by a mean 12% of the bond to the free atom (0.41 eV in 14 cases, against a mark of 8%), and by 28% in the four with a halogen. On those 14, rev-vdW-DF2 erred by 12% and RPBE by 5%. They take the lowest calculated coverage, which can be below the measured one. In r²SCAN+rVV10, eight changes of a work function, ionisation energy or electron affinity were off by a mean 38% (0.51 eV, against a mark of 25%), and 11 of 12 measured signs were right. The largest error was 87% (2.6 eV), for O on diamond, where the search found a rebuilt layer that the real surface needn't have. Against nine measured enthalpies of reactions among main-group gases, the bare electronic energies were off by a mean 2% (0.16 eV) in r²SCAN+rVV10, 8% in RPBE, 5% in rev-vdW-DF2 and 2% in HSE06. Against four of tungsten's fluorides, which also lack spin–orbit coupling, r²SCAN+rVV10 overbound by a mean 7% (0.9 eV). Removal energies haven't been checked against measurements, and aren't etch rates. They can jump by several eV between coverages, with how well the hole heals. Of about 1,600 whose remaining atoms another calculation also reached, a fifth were over 10% lower with the rest in its lowest known form. RPBE's removal energies can be far below the others'. In one test each on Si, TiN and HfO₂, relaxing the slabs in RPBE at its own volume raised them by 1, 5 and 19% (up to 0.65 eV), which closed under a fifth of that difference. A second search, twice as hard and from another seed, ended over 0.05 eV a cell above or below the first in 3 of 78 plain overlayers, and in 33 of 76 rebuilt layers. Those 33 differed by a median 3% of the mean reaction energy (0.04 eV), and four by over 10%. On the same structures and one k-point, VASP differed from our DFT code by a mean 0.7% in both 173 reaction energies (0.01 eV) and 100 removal energies (0.03 eV). Lower structures can still have been missed. A rebuilt layer's shift of levels depends on the structure that its search ended in, which all the methods share. In 76 such layers a second search moved it by a mean 22% (0.24 eV) in r²SCAN+rVV10, and by up to 2 eV, with a change of sign. It moved 78 plain overlayers' shifts by a mean 4%, and seven of those by 0.05 to 0.5 eV. ", "lowest_structure_in_r²SCAN+rVV10": "Back bonds broken in the cell: 82. Added atoms that lie beneath a neighbour: 21. Atoms other than H, N, O, S and halogens that lie over 1.2 Å from the starting places that they best match: 24 Ag (up to 3.7 Å; 7 lifted by over 1.5 Å, and at most 3.5). With so many moved, another matching of the atoms could give far fewer broken and new bonds. New bonds among the surface's own atoms: 20 Ag–Ag. The added atoms have parted a group of 24 of its own atoms from the rest, so which atom came from where is unsure.", "reaction_energies_eV (negative is downhill)": [{"reaction": "1/2 F₂(g) → F(surface)", "mean_from_the_starting_surface": {"r²SCAN+rVV10": -2.53, "RPBE": -1.88, "rev-vdW-DF2": -2.17}, "methods_on_its_sign": "they agree", "mean_from_18_to_24_in_the_cell": {"r²SCAN+rVV10": -2.28, "RPBE": -1.85, "rev-vdW-DF2": -1.97}}, {"reaction": "F(g) → F(surface)", "mean_from_the_starting_surface": {"r²SCAN+rVV10": -3.39, "RPBE": -2.86, "rev-vdW-DF2": -3.34}, "methods_on_its_sign": "they agree"}, {"reaction": "HF(g) → F(surface) + 1/2 H₂(g)", "mean_from_the_starting_surface": {"r²SCAN+rVV10": 0.28, "RPBE": 0.82, "rev-vdW-DF2": 0.54}, "methods_on_its_sign": "they agree"}], "taking_off_an_atom": {"about": "The energy to take one atom of the surface into the gas, alone or with ligands from within 5 Å. PET-MAD-S ranked up to 12 unlike atoms that have enough within that reach, mostly with only their own and the nearest others, and DFT relaxed what the easiest of those left behind. That had no further search, so each value is an upper bound on its reaction's energy in this cell. A lone atom was taken from a modified site. Bonds and moves are net changes, since a like atom can drop into the hole. Only these products were tried.", "from_this_surface": [{"leaves_as": "Ag(g)", "its_unpaired_electrons_in_r²SCAN+rVV10": 1, "energy_eV": {"r²SCAN+rVV10": 3.28, "RPBE": 1.93, "rev-vdW-DF2": 2.81}, "methods_on_the_sign": "they agree", "bonds_cut": {"Ag–Ag": 8, "Ag–F": 2}, "net_bonds_gained_by_the_rest": {"Ag–F": 3}, "atoms_tried": 12, "largest_move_of_the_rest_Å": 1.97}], "from_the_starting_surface": [{"leaves_as": "Ag(g)", "its_unpaired_electrons_in_r²SCAN+rVV10": 1, "energy_eV": {"r²SCAN+rVV10": 3.88, "RPBE": 2.57, "rev-vdW-DF2": 3.41}, "methods_on_the_sign": "they agree", "bonds_cut": {"Ag–Ag": 9}, "atoms_tried": 1, "largest_move_of_the_rest_Å": 0.06}]}, "the_modified_layer": {"about": "All in r²SCAN+rVV10, as means over each group. For the surface's own atoms, two numbers are the values before and after the modification. Bonds are judged by distance. A back bond joins two of the starting surface's atoms, other than H and terminal groups, and counts as broken once it's 25% longer or another atom has gone into it. ICOHP (more negative for a stronger covalent bond, and not a bond energy) and the bond order ICOBI come from our DFT code's own, still provisional projection, and compare only between bonds of the same elements. Bader's charges are left out where their basins are in doubt. Löwdin's depend on the projection, and show only trends.", "added_atoms": [{"atoms": "11 F, bonded to 5 Ag, with at least one of those over 0.6 Å above it", "height_over_those_Å": 0.35, "Bader_charge_e": -0.72, "Löwdin_charge_e": -0.68, "F–Ag": {"length_Å": 2.408, "range_Å": [2.21, 2.6], "ICOHP_eV": -0.6, "ICOBI": 0.08}}, {"atoms": "6 F, bonded to 6 Ag, with at least one of those over 0.6 Å above it", "height_over_those_Å": -0.03, "Bader_charge_e": -0.73, "Löwdin_charge_e": -0.68, "F–Ag": {"length_Å": 2.427, "range_Å": [2.35, 2.54], "ICOHP_eV": -0.51, "ICOBI": 0.06}}, {"atoms": "2 F, bonded to 4 Ag, with at least one of those over 0.6 Å above it", "height_over_those_Å": 0.17, "Bader_charge_e": -0.72, "Löwdin_charge_e": -0.66, "F–Ag": {"length_Å": 2.354, "range_Å": [2.2, 2.59], "ICOHP_eV": -0.73, "ICOBI": 0.1}}, {"atoms": "2 F, bonded to 3 Ag, with at least one of those over 0.6 Å above it", "height_over_those_Å": 0.9, "Bader_charge_e": -0.7, "Löwdin_charge_e": -0.66, "F–Ag": {"length_Å": 2.284, "range_Å": [2.23, 2.34], "ICOHP_eV": -0.9, "ICOBI": 0.12}}, {"atoms": "2 F, bonded to 3 Ag", "height_over_those_Å": 1.04, "Bader_charge_e": -0.7, "Löwdin_charge_e": -0.66, "F–Ag": {"length_Å": 2.271, "range_Å": [2.19, 2.32], "ICOHP_eV": -1.01, "ICOBI": 0.15}}, {"atoms": "1 F, bonded to 4 Ag", "height_over_those_Å": 0.59, "Bader_charge_e": -0.72, "Löwdin_charge_e": -0.67, "F–Ag": {"length_Å": 2.345, "range_Å": [2.15, 2.49], "ICOHP_eV": -0.87, "ICOBI": 0.13}}], "lowest_and_highest_added_atom_over_the_starting_top_Å": [-3.11, 4.56], "mean_distance_to_the_nearest_like_added_atom_Å": {"F": 2.84}, "the_surface's_atoms": [{"atoms": "1 Ag, bonded to 1 F of the added atoms", "rise_Å": 1.01, "Bader_charge_e": [-0.02, 0.29], "change_of_Löwdin_charge_e": 0.28, "back_bonds_an_atom": {"before": 9.0, "kept": 8.0, "broken": 1.0, "new": {"Ag": 2.0}}, "kept_back_bonds": {"to": "Ag", "length_Å": [2.881, 2.954], "ICOHP_eV": [-0.62, -0.54], "ICOBI": [0.098, 0.097]}}, {"atoms": "3 Ag, bonded to 2 F of the added atoms", "rise_Å": 1.0, "Bader_charge_e": [-0.02, 0.39], "change_of_Löwdin_charge_e": 0.39, "back_bonds_an_atom": {"before": 9.0, "kept": 6.0, "broken": 3.0, "new": {"Ag": 2.3}}, "kept_back_bonds": {"to": "Ag", "length_Å": [2.881, 2.874], "ICOHP_eV": [-0.61, -0.6], "ICOBI": [0.098, 0.102]}}, {"atoms": "1 lifted Ag, bonded to 2 F of the added atoms", "rise_Å": 3.36, "Bader_charge_e": [0.02, 0.37], "change_of_Löwdin_charge_e": 0.31, "back_bonds_an_atom": {"before": 12.0, "kept": 6.0, "broken": 6.0, "new": {"Ag": 3.0}}, "kept_back_bonds": {"to": "Ag", "length_Å": [2.88, 2.872], "ICOHP_eV": [-0.57, -0.63], "ICOBI": [0.081, 0.112]}}, {"atoms": "21 Ag, bonded to 3 F of the added atoms", "rise_Å": 0.42, "Bader_charge_e": [0.01, 0.41], "change_of_Löwdin_charge_e": 0.33, "back_bonds_an_atom": {"before": 11.6, "kept": 7.5, "broken": 4.0, "new": {"Ag": 1.0}}, "kept_back_bonds": {"to": "Ag", "length_Å": [2.881, 2.88], "ICOHP_eV": [-0.6, -0.58], "ICOBI": [0.083, 0.094]}}, {"atoms": "2 lifted Ag, bonded to 3 F of the added atoms", "rise_Å": 3.31, "Bader_charge_e": [0.0, 0.56], "change_of_Löwdin_charge_e": 0.49, "back_bonds_an_atom": {"before": 10.5, "kept": 4.5, "broken": 6.0, "new": {"Ag": 1.5}}, "kept_back_bonds": {"to": "Ag", "length_Å": [2.881, 2.904], "ICOHP_eV": [-0.59, -0.54], "ICOBI": [0.09, 0.092]}}, {"atoms": "2 Ag, bonded to 4 F of the added atoms", "rise_Å": 1.13, "Bader_charge_e": [0.02, 0.53], "change_of_Löwdin_charge_e": 0.44, "back_bonds_an_atom": {"before": 12.0, "kept": 6.0, "broken": 6.0, "new": {"Ag": 1.0}}, "kept_back_bonds": {"to": "Ag", "length_Å": [2.882, 2.853], "ICOHP_eV": [-0.59, -0.61], "ICOBI": [0.082, 0.104]}}, {"atoms": "2 lifted Ag, bonded to 4 F of the added atoms", "rise_Å": 3.3, "Bader_charge_e": [-0.02, 0.76], "change_of_Löwdin_charge_e": 0.66, "back_bonds_an_atom": {"before": 9.0, "kept": 2.0, "broken": 7.0}, "kept_back_bonds": {"to": "Ag", "length_Å": [2.882, 2.937], "ICOHP_eV": [-0.67, -0.36], "ICOBI": [0.11, 0.061]}}, {"atoms": "1 Ag, bonded to 5 F of the added atoms", "rise_Å": 1.22, "Bader_charge_e": [0.02, 0.61], "change_of_Löwdin_charge_e": 0.5, "back_bonds_an_atom": {"before": 12.0, "kept": 6.0, "broken": 6.0, "new": {"Ag": 1.0}}, "kept_back_bonds": {"to": "Ag", "length_Å": [2.881, 2.974], "ICOHP_eV": [-0.59, -0.45], "ICOBI": [0.082, 0.074]}}, {"atoms": "2 lifted Ag, bonded to 5 F of the added atoms", "rise_Å": 2.6, "Bader_charge_e": [-0.02, 0.77], "change_of_Löwdin_charge_e": 0.66, "back_bonds_an_atom": {"before": 9.0, "kept": 3.0, "broken": 6.0}, "kept_back_bonds": {"to": "Ag", "length_Å": [2.881, 3.101], "ICOHP_eV": [-0.62, -0.23], "ICOBI": [0.099, 0.036]}}, {"atoms": "1 Ag, bonded to 6 F of the added atoms", "rise_Å": 1.02, "Bader_charge_e": [0.02, 0.78], "change_of_Löwdin_charge_e": 0.6, "back_bonds_an_atom": {"before": 12.0, "kept": 5.0, "broken": 7.0}, "kept_back_bonds": {"to": "Ag", "length_Å": [2.878, 3.3], "ICOHP_eV": [-0.6, -0.16], "ICOBI": [0.083, 0.023]}}], "broken_back_bonds_in_the_cell": 82}, "levels_eV": {"work_function_before_and_after": {"r²SCAN+rVV10": [4.5, 5.79], "RPBE": [4.26, 5.5], "rev-vdW-DF2": [4.74, 5.95]}, "its_change": {"r²SCAN+rVV10": 1.28, "RPBE": 1.24, "rev-vdW-DF2": 1.21}}, "other_structures": {"others_that_r²SCAN+rVV10_relaxed_to_within_0.01_to_0.2_eV_a_cell": 0}, "structure": {"about": "Relaxed in r²SCAN+rVV10, in Cartesian Å, and without its 24 deepest atoms.", "cell": [[9.985, 0.0, 0.0], [-4.993, 8.648, 0.0], [0.0, 0.0, 29.0]], "added": ["F 0.63 0.16 15.95", "F 6.71 0.23 14.30", "F 2.86 0.06 14.22", "F -1.42 5.96 14.20", "F 1.05 4.00 14.17", "F 5.92 4.80 14.10", "F 4.09 7.31 13.89", "F 8.09 2.59 13.66", "F 3.69 2.91 13.55", "F -0.38 8.23 12.20", "F 7.26 0.77 11.33", "F 4.46 2.13 10.90", "F 3.40 8.63 8.50", "F 0.79 4.34 8.44", "F -1.67 8.63 8.41", "F 3.24 2.95 8.41", "F -1.64 2.87 8.40", "F -1.69 5.73 8.40", "F 5.80 4.33 8.40", "F 5.83 7.18 8.39", "F 5.87 1.46 8.36", "F 0.86 7.15 8.34", "F 3.30 5.78 8.32", "F 0.85 1.44 8.29"], "others": ["Ag -3.64 6.90 14.93", "Ag 8.90 0.91 14.83", "Ag 1.57 1.92 14.79", "Ag 0.02 7.60 14.56", "Ag 5.79 2.06 13.05", "Ag 2.55 4.51 12.48", "Ag -2.51 4.39 12.47", "Ag 0.20 0.05 12.40", "Ag 0.06 2.82 12.40", "Ag 2.26 7.36 12.40", "Ag 0.02 5.68 12.38", "Ag 4.98 5.80 12.33", "Ag -2.45 7.18 12.28", "Ag 2.66 1.39 12.21", "Ag 6.63 2.83 10.27", "Ag -0.79 1.44 10.18", "Ag 4.09 7.20 10.17", "Ag 4.11 4.33 10.17", "Ag -0.89 4.34 10.15", "Ag 1.62 5.86 10.14", "Ag 1.66 2.88 10.14", "Ag -3.31 5.74 10.11", "Ag 0.22 8.53 10.07", "Ag 1.73 0.00 10.04", "Ag 4.98 2.87 6.69", "Ag 7.50 1.42 6.69", "Ag 4.99 0.00 6.66", "Ag -2.48 7.20 6.66", "Ag 7.48 4.31 6.65", "Ag 2.53 1.44 6.65", "Ag -0.02 5.76 6.65", "Ag 2.50 7.24 6.65", "Ag 4.97 8.63 6.64", "Ag 2.48 4.32 6.64", "Ag -0.01 2.90 6.63", "Ag 5.00 5.75 6.63"]}, "run_times": ["r²SCAN+rVV10 relaxation of the starting surface in our DFT code, with other functionals' single points (60 atoms): 1,035 s on 16 vCPUs (AMD EPYC).", "r²SCAN+rVV10 relaxations of a gas in our DFT code, with other functionals' single points, 5 runs (1 to 2 atoms): 29 to 1,851 s each on 8 vCPUs (AMD EPYC).", "relaxations with the treatment undone, on the learned potential PET-MAD-S (1.6): 17 s on 32 vCPUs (AMD EPYC 9755).", "r²SCAN+rVV10 relaxations of the surfaces that products leave behind, in our DFT code, with other functionals' single points, 2 runs (59 to 83 atoms): 580 to 2,133 s each on 32 vCPUs (AMD EPYC, AMD EPYC 9755).", "basin hopping on the learned potentials PET-MAD-XS and PET-MAD-S (1.6), 2 runs (84 atoms): 1,721 to 2,470 s each on 16 vCPUs (AMD EPYC, Intel Xeon).", "random changes to structures, with no calculation, 2 runs: 6 to 7 s each on 4 vCPUs (AMD EPYC).", "relaxations with a learned potential, and not DFT, 4 runs (84 atoms): 2 to 26 s each on one shared H100.", "r²SCAN+rVV10 relaxations of a coverage's candidates in our DFT code, with other functionals' single points (84 atoms): 2,758 s on 32 vCPUs (AMD EPYC)."]}